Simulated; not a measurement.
{"formula": "NiCo2O4", "space_group": "P4_122", "property": "band gap", "method": {"name": "HSE06, without phonons or spin–orbit coupling", "program": "dft", "known_error": "In our tests HSE06 and r²SCAN disagreed on which magnets are half-metals, as on Co₂MnSi and Co₂FeSi, and we have no test of one spin's gap against measurement."}, "notes": ["HSE06 exaggerates a metal's splitting of the spins, and can make a half-metal of one that really has no such gap, or no moments.", "The calculation keeps the crystal's symmetry, so it could miss a gap that needs orbitals or charges to order, or atoms to pair.", "The remaining notes are on the crystal's structure and ground state.", "r²SCAN+U can choose the wrong magnetic order, or give one to a crystal that really has none."], "caution": "Some of these results are doubtful; see the notes after them.", "values": {"band_gap_eV": 0.0, "gap_of_one_spin_eV": 3.51, "sizes_of_the_largest_moments_within_atomic_spheres_μB": {"Co": 2.43, "Ni": 1.26}}, "structure": {"cell": {"a": 5.762, "c": 8.152}, "sites": [["Ni", "4a", 0, 0.2569, 0], ["Co", "4b", 0.5, 0.2547, 0], ["Co", "4c", 0.2473, 0.2473, 0.375], ["O", "8d", 0.0304, 0.2571, 0.7592], ["O", "8d", 0.2582, 0.4802, 0.9843]], "relaxed_in": "r²SCAN+U (U = 2.4 eV on Ni and 2.3 eV on Co)", "starting_structure": "a calculated one from the Open Quantum Materials Database"}, "ground_state": {"method": "r²SCAN+U", "program": "dft", "energy_above_hull_meV_per_atom": 41, "band_gap_eV": 0.0, "magnetic_order": "ferromagnetic"}, "notes_on_the_results": {"notes": ["Those differ slightly, which adds to the error of any difference between the runs, and can by itself fail a check.", "It is a half-metal in HSE06: the minority spin has a gap of 3.51 eV, with the Fermi level about 0.9 eV above the gap's lower edge.", "In r²SCAN+U it is a half-metal too.", "The remaining notes are on the crystal's structure and ground state.", "Another structure of this formula, one from the Materials Project in space group Imma, lies 21 meV per atom below the crystal.", "The ground state's Fermi level lies about 0.5 eV below a gap of about 1.5 eV, with 4 holes between them for every 28 atoms.", "The crystal comes out as a metal with its U, which suits insulators: a U favours moments, and an order of charges or orbitals that would open a gap can be missed."]}, "run_times": {"this_property": ["HSE06 single point with band energies, 2 runs (28 atoms, 64 k-points, bands at 6 k-points, spin-polarised): 2.8 to 3.8 min each on 32 vCPUs (Intel Xeon).", "PBEsol+U single point, 5 runs (28 atoms, 8 k-points, spin-polarised): 8 to 28 s each on 4 vCPUs (Intel Xeon), summing to 85 s.", "PBEsol+U search for the lowest filling of the orbitals (28 atoms, 8 k-points, spin-polarised, light settings): 2.8 min on 4 vCPUs (Intel Xeon).", "PBEsol+U single point (28 atoms, 8 k-points, spin-polarised): 49 s on 4 vCPUs (Intel Xeon).", "Together these used 3.9 vCPU-hours."]}}